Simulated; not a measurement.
{"property": "core-level binding energies and their shifts (XPS)", "surface": "α-cristobalite SiO₂(101) with 4.9 single silanols per nm²", "species": "What this step leaves on the surface.", "step": "Co-reactant's ligand exchange, on α-cristobalite SiO₂(101) with 4.9 single silanols per nm²: first Sb(OEt)₃ binds at O–H and loses OEt as EtOH; and in this step H₂O replaces the grafted group's OEt with OH, releasing EtOH", "equation": "O–Sb(OEt)₂* + H₂O → O–Sb(OH)(OEt)* + EtOH", "notation": "A star marks what is bound to the surface. The atoms before a grafted atom count the surface's hydrogens that its ligands have taken, and it may be bonded to more. OEt is ethoxo.", "molecules": ["Sb(OEt)₃, triethoxoantimony", "H₂O, water", "EtOH, ethanol"], "structure_from": "r²SCAN+rVV10 in our DFT code relaxed it, after a search with a learned potential. In that functional the step's energy is +0.10 eV, where a negative one is downhill. That doesn't show that the step occurs, and the product may have lower forms.", "series": ["Core levels after a step on α-cristobalite SiO₂(101) with 4.9 single silanols per nm²: first M(OEt)₃ binds at O–H and loses OEt as EtOH; and in this step H₂O replaces the grafted group's OEt with OH, releasing EtOH, changing the central atom M", "Core levels after a step on α-cristobalite SiO₂(101) with 4.9 single silanols per nm²: first SbL₃ binds at O–H and loses L as HL; and in this step H₂O replaces the grafted group's L with OH, releasing HL, changing the ligand L", "Core levels after a step on α-cristobalite SiO₂(101) with 4.9 single silanols per nm²: first Sb(OEt)₃ binds at O–H and loses OEt as EtOH; and in this step HY replaces the grafted group's OEt with Y, releasing EtOH, changing the molecule HY"], "slab": "The slab was cut from the bulk crystal, with two sheets of tetrahedra. Its lowest layers are held at the bulk's places, and their cut bonds are capped with H. Its top was annealed with the learned potential PET-MAD-S 1.6, and r²SCAN+rVV10 then chose among several forms. Here its cell has 66 O, 32 Si, 21 H, Sb and 2 C in all, on 1.63 nm², which makes 0.61 of the added species per nm².", "definition": "A binding energy is the energy that takes one electron out of that atom's core shell, with the other electrons relaxed and the nuclei held, as in the main line of an X-ray photoelectron spectrum (XPS). It counts from the clean face's vacuum level, with the substrate's own lines held where they are on the clean face, as spectra are aligned in practice. A measured spectrum counts from the sample's Fermi level, and so lies several eV lower, so it's the distances between the lines here, the substrate's included, that compare with one. A shift is this line less the other, so that a positive one is a higher binding energy. Its initial-state part is the change in the depth of the shell's Kohn–Sham level without a hole, and its final-state part is the rest, which is negative where the hole is better screened. Satellites, multiplets and vibrations are left out.", "method": "Plane-wave PAW DFT in VASP 6.6.1, in r²SCAN, HSE06 and PBEsol, all on that one structure, with a cutoff of 450 eV, real-space projectors, Gaussian smearing of 0.05 eV, the Γ point, and the Coulomb kernel cut off across the vacuum. The PAW files are O, Si_GW, H, Sb_d_GW and C. Each energy is the difference of two self-consistent total energies, with and without the hole (ΔSCF). The hole is spherical and has no spin, and the rest of the core is frozen. The runs have no spin. The electron leaves the slab. Our own classical correction turns the thin slab, with a hole in every cell, into a thick solid with one hole. It treats the hole as a charge in a layered dielectric (after Komsa and Pasquarello, Phys. Rev. Lett. 110, 095505, 2013), whose permittivity is the slab's own answer to a field in r²SCAN. With a hole the bands' fillings are held, with few or no empty bands, so VASP's warnings of too few bands and of their order are expected. The energy is minimised until a step gains under 3 meV, or for at most 16 steps (twice, if those still gain over 30), in PBEsol from the ground state's orbitals, and then in each other functional from the last one's. That aims at the state which grows out of the ground state, though where the hole pulls an empty level down, electrons can drift into it. Charges are Bader's, from critic2, and count the hole's own. They're only a rough guide to a shift, since a hole makes its atom's basin swell, and the border between two atoms of one element moves easily. So a species' gain of Bader electrons overstates what the hole draws from the slab, most of all where its atom is bonded to the surface. A bond here is a distance within about 0.4 Å of the sum of two covalent radii.", "scale": "The calculation gives only differences, so each functional is made to match one measured line of each element, which no shift depends on: Sb 3d5/2 at 528.2 eV from the Fermi level in antimony (as given by the X-Ray Data Booklet), with HSE06 made to match r²SCAN on SbH3 gas instead; O 1s at 539.9 eV in H2O gas (as given by Ozaki et al., 2016); C 1s at 290.84 eV in CH4 gas (as given by Wang and Chong, 2025); Si 2p3/2 at 107.1 eV in SiH4 gas (our estimate from the 107.3 eV that Ozaki et al., 2016 give for Si 2p, which we take for the doublet's centre). ", "known_errors": "Our lab check was on OH, water and small molecules on oxides, half of them on TiO₂. r²SCAN missed 14 measured shifts between two lines of one element in one sample by 0.30 eV on average, or 11% of their mean size (HSE06 by 0.31 eV and PBEsol by 0.29 eV), and by 1.1 at most, and had the right sign in 14 of the 14 of 0.2 eV or more. It missed 4 distances between lines of unlike elements by 0.34 eV on average, or 0.16% (HSE06 by 0.26 eV and PBEsol by 0.53 eV), and by 0.5 at most. That met our own marks. It had no case like this one, with such a species on this sort of substrate, so these values' errors may be larger. The scale of Sb is set in a metallic crystal, and carries over to other materials less well. On such scales r²SCAN's binding energies of gases were off from measurements by -0.1 to +0.1 eV for Sn, -1.2 to -0.3 eV for Ti, -1.1 to -0.3 eV for Cr, +0.3 to +0.4 eV for Fe and +0.2 to +0.9 eV for Co (at most 0.3%), and no other element was tested. A distance between such a line and another element's has that error too, and shifts between like compounds should be surer. On the molecules by which we chose the PAW files, r²SCAN's shifts differed on average from those of all-electron PySCF, whose whole core relaxes, by 0.01 eV for Sb (0%; 3 molecules; 0.03 eV in the final-state part alone), 0.03 eV for O (2%; 8 molecules; 0.05 eV in the final-state part alone), 0.05 eV for C (1%; 10 molecules; 0.03 eV in the final-state part alone) and 0.18 eV for Si (7%; 6 molecules; 0.11 eV in the final-state part alone). In tests on a few insulators and semiconductors, a line moved by 0.03 eV on average and 0.16 at most with the holes twice as far apart, at the same coverage (21 holes, in PBEsol); by 0.03 eV on average and 0.10 at most with a thicker slab (9 holes, in PBEsol); by 0.01 eV on average and 0.08 at most with a finer k-mesh (15 holes, in PBEsol); by 0.03 eV on average and 0.13 at most with a cutoff of 600 eV and exact projectors (9 holes, in r²SCAN). Between our thin slabs of one compound, the distance of the substrate's own lines from each other varies by up to about 0.4 eV (0.7 in SrTiO₃). No shift of a surface species from a free molecule was checked against measurements, and such a one also has the error of the face's vacuum level. The lines are for this coverage, and include the field of the species in the other cells. In three PBEsol tests outside metals, a quarter of the coverage moved a line by 0.14 to 0.37 eV, or 14 to 27% of the species' change to the vacuum level. A line also depends on its structure: bonds 0.02 Å shorter moved one molecule's Hf 4f by 0.22 eV.", "substrate": {"about": "Its own lines are of a hole on one atom near the clean slab's middle, which is only 4 Å under its outermost atoms, moved by their initial-state shifts to the mean of that element's atoms there.", "binding_energy_eV": {"Si 2p3/2": {"r²SCAN": 108.64, "HSE06": 108.69, "PBEsol": 108.4}, "O 1s": {"r²SCAN": 537.97, "HSE06": 537.95, "PBEsol": 537.94}}, "electronic_permittivity_in_the_slab's_middle_in_r²SCAN": 2.2, "change_of_the_vacuum_level_from_the_clean_face's_in_r²SCAN_eV": -0.57}, "lines": [{"line": "Sb 3d5/2", "atom": "Sb1", "which_is": "Sb in C2H6O2Sb, bonded to 2 O, and to O of the surface", "atoms_like_it_with_itself": 1, "bond_lengths_ang": {"O": [1.96, 1.96], "surface O": [1.93]}, "height_over_the_clean_face's_outermost_heavy_atom_ang": 1.5, "doubt": "Its energy was slow to settle, probably as electrons drifted into a level that the hole pulls down. So every functional's value may include some or all of that transfer, and a measured line may be split, or lie higher. ", "binding_energy_eV": {"r²SCAN": 536.81, "HSE06": 536.95, "PBEsol": 536.72}, "shifts": [{"from": "free Sb(OEt)3's Sb bonded to 3 O", "eV": {"r²SCAN": 0.92, "HSE06": 0.92, "PBEsol": 0.89}, "initial-state_part_in_r²SCAN_eV": 1.34, "final-state_part_in_r²SCAN_eV": -0.42}], "in_r²SCAN": {"bader_charge_without_and_with_the_hole_e": [1.93, 2.37], "species'_gain_of_bader_electrons_with_the_hole": 0.23, "correction_for_the_hole's_images_already_included_eV": 2.18}}, {"line": "O 1s", "atom": "O2", "which_is": "O in C2H6O2Sb, bonded to C and Sb", "atoms_like_it_with_itself": 1, "bond_lengths_ang": {"C": [1.44], "Sb": [1.96]}, "hydrogen_bonds": ["accepted from O, 1.81 Å from the H"], "height_over_the_clean_face's_outermost_heavy_atom_ang": 1.4, "doubt": "Its energy was slow to settle, probably as electrons drifted into a level that the hole pulls down. So every functional's value may include some or all of that transfer, and a measured line may be split, or lie higher. ", "binding_energy_eV": {"r²SCAN": 537.63, "HSE06": 537.61, "PBEsol": 537.78}, "shifts": [{"from": "the substrate's own line", "eV": {"r²SCAN": -0.34, "HSE06": -0.35, "PBEsol": -0.16}, "initial-state_part_in_r²SCAN_eV": 0.32, "final-state_part_in_r²SCAN_eV": -0.66}, {"from": "free Sb(OEt)3's O bonded to C and Sb", "eV": {"r²SCAN": 0.67, "HSE06": 0.67, "PBEsol": 0.68}, "initial-state_part_in_r²SCAN_eV": 1.29, "final-state_part_in_r²SCAN_eV": -0.62}], "in_r²SCAN": {"bader_charge_without_and_with_the_hole_e": [-1.19, -0.71], "species'_gain_of_bader_electrons_with_the_hole": 0.15, "correction_for_the_hole's_images_already_included_eV": 2.2}}, {"line": "C 1s", "atom": "C3", "which_is": "C in C2H6O2Sb, bonded to 2 H, O and C", "atoms_like_it_with_itself": 1, "bond_lengths_ang": {"H": [1.09, 1.1], "O": [1.44], "C": [1.51]}, "height_over_the_clean_face's_outermost_heavy_atom_ang": 2.2, "doubt": "Its energy was slow to settle, probably as electrons drifted into a level that the hole pulls down. So every functional's value may include some or all of that transfer, and a measured line may be split, or lie higher. ", "binding_energy_eV": {"r²SCAN": 292.31, "HSE06": 292.35, "PBEsol": 292.35}, "shifts": [{"from": "free Sb(OEt)3's C bonded to 2 H, O and C", "eV": {"r²SCAN": 0.53, "HSE06": 0.53, "PBEsol": 0.56}, "initial-state_part_in_r²SCAN_eV": 0.96, "final-state_part_in_r²SCAN_eV": -0.43}], "in_r²SCAN": {"bader_charge_without_and_with_the_hole_e": [0.48, -0.57], "species'_gain_of_bader_electrons_with_the_hole": 0.1, "correction_for_the_hole's_images_already_included_eV": 2.27}}, {"line": "O 1s", "atom": "O4", "which_is": "O in C2H6O2Sb, bonded to H and Sb", "atoms_like_it_with_itself": 1, "bond_lengths_ang": {"H": [0.98], "Sb": [1.96]}, "hydrogen_bonds": ["accepted from O, 1.78 Å from the H", "donated to O, 1.98 Å from the H"], "height_over_the_clean_face's_outermost_heavy_atom_ang": 1.4, "doubt": "Its energy was slow to settle, probably as electrons drifted into a level that the hole pulls down. So every functional's value may include some or all of that transfer, and a measured line may be split, or lie higher. ", "binding_energy_eV": {"r²SCAN": 537.8, "HSE06": 537.79, "PBEsol": 537.84}, "shifts": [{"from": "the substrate's own line", "eV": {"r²SCAN": -0.17, "HSE06": -0.16, "PBEsol": -0.1}, "initial-state_part_in_r²SCAN_eV": 0.15, "final-state_part_in_r²SCAN_eV": -0.32}, {"from": "free H2O's O bonded to 2 H", "eV": {"r²SCAN": -2.1, "HSE06": -2.11, "PBEsol": -2.06}, "initial-state_part_in_r²SCAN_eV": 0.74, "final-state_part_in_r²SCAN_eV": -2.84}], "in_r²SCAN": {"bader_charge_without_and_with_the_hole_e": [-1.28, -0.79], "species'_gain_of_bader_electrons_with_the_hole": 0.17, "correction_for_the_hole's_images_already_included_eV": 2.17}}, {"line": "C 1s", "atom": "C5", "which_is": "C in C2H6O2Sb, bonded to 3 H and C", "atoms_like_it_with_itself": 1, "bond_lengths_ang": {"H": [1.09, 1.09, 1.09], "C": [1.51]}, "height_over_the_clean_face's_outermost_heavy_atom_ang": 1.6, "doubt": "Its energy was slow to settle, probably as electrons drifted into a level that the hole pulls down. So every functional's value may include some or all of that transfer, and a measured line may be split, or lie higher. ", "binding_energy_eV": {"r²SCAN": 290.57, "HSE06": 290.57, "PBEsol": 290.6}, "shifts": [{"from": "free Sb(OEt)3's C bonded to 3 H and C", "eV": {"r²SCAN": 0.14, "HSE06": 0.14, "PBEsol": 0.13}, "initial-state_part_in_r²SCAN_eV": 0.76, "final-state_part_in_r²SCAN_eV": -0.62}], "in_r²SCAN": {"bader_charge_without_and_with_the_hole_e": [-0.03, -1.11], "species'_gain_of_bader_electrons_with_the_hole": 0.07, "correction_for_the_hole's_images_already_included_eV": 2.22}}, {"line": "O 1s", "atom": "O6", "which_is": "surface O bonded to Si, and to Sb of the species", "atoms_like_it_with_itself": 1, "bond_lengths_ang": {"Si": [1.61], "species Sb": [1.93]}, "height_over_the_clean_face's_outermost_heavy_atom_ang": -0.3, "doubt": "Its energy was slow to settle, probably as electrons drifted into a level that the hole pulls down. So every functional's value may include some or all of that transfer, and a measured line may be split, or lie higher. ", "binding_energy_eV": {"r²SCAN": 537.29, "HSE06": 537.25, "PBEsol": 537.33}, "shifts": [{"from": "the substrate's own line", "eV": {"r²SCAN": -0.68, "HSE06": -0.7, "PBEsol": -0.61}, "initial-state_part_in_r²SCAN_eV": -0.11, "final-state_part_in_r²SCAN_eV": -0.57}], "in_r²SCAN": {"bader_charge_without_and_with_the_hole_e": [-1.48, -0.85], "correction_for_the_hole's_images_already_included_eV": 2.07}}], "agreement_of_the_functionals": {"shifts_whose_sign_they_agree_on": 7, "shifts_whose_sign_they_disagree_on": 0, "other_shifts_within_0.1_eV_of_zero_in_one_or_more": 1, "their_mean_span": "0.06 eV, or 9% of the shifts' mean size"}, "clean_face's_top_atoms'_binding_energies_in_r²SCAN_eV": ["O bonded to H and Si, 0.3 Å deep: 538.52", "O bonded to 2 Si, 1.3 Å deep: 538.13", "O bonded to 2 Si, 1.9 Å deep: 538.04", "O bonded to 2 Si, 2.9 Å deep: 537.98"], "structure": {"about": "In Å, with z along the outward normal. The atoms with lines are numbered, and the rest of the species and the slab's nearest atoms follow.", "cell_ang": [[12.857, 0.0, 0.0], [-2.052, 12.692, 0.0], [0.0, 0.0, 22.0]], "atoms": ["Sb1 0.00 0.00 0.00", "O2 1.58 -1.15 -0.16", "C3 1.69 -2.34 0.65", "O4 1.03 1.66 -0.14", "C5 0.84 -3.46 0.10", "O6 -0.41 -0.04 -1.89", "H -0.22 -3.19 0.07", "H 1.17 -3.72 -0.91", "H 0.94 -4.35 0.73", "H 1.42 -2.11 1.69", "H 2.74 -2.61 0.64", "H 1.90 1.48 -0.53", "Si -0.39 -0.72 -3.35", "H 0.09 2.91 -1.00", "H 2.89 -0.34 -1.11", "O 3.38 0.46 -1.36", "O 0.23 0.35 -4.39", "O -1.88 -1.16 -3.78", "O 3.62 -3.26 -1.81", "O 0.48 -2.08 -3.37", "O -0.56 3.49 -1.45", "O 1.87 -4.24 -3.55", "O -0.66 -4.46 -2.87", "O 2.19 1.80 -3.29", "H 4.53 -3.12 -1.53", "Si 3.53 0.99 -2.88", "Si 0.39 -3.64 -3.80", "Si 3.42 -3.87 -3.31", "O -3.20 1.05 -3.42", "Si 1.01 1.77 -4.39", "Si -3.35 -0.50 -3.85"]}, "run_times": ["the ground state of a slab in VASP, in PBEsol and then r²SCAN and then HSE06, with its answer to a field (122 atoms): 4,386 s on 16 vCPUs (AMD EPYC).", "a core hole of a slab in VASP, in PBEsol and then r²SCAN and then HSE06, 6 runs (122 atoms): 1,361 to 2,266 s each on 16 vCPUs (AMD EPYC, Intel Xeon)."]}